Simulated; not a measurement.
{"formula": "ScMn6Sn4Ge2", "space_group": "P6/mmm", "property": "orbital make-up of the electronic states", "method": {"name": "r²SCAN, with Löwdin's projections of the states", "program": "our DFT code", "known_error": "In our tests on 61 crystals, our DFT code and VASP agreed within 0.05 eV on a centre and 1 point on a share nine times in ten, but another choice of orbitals often changes a share by 10 to 60% of itself, and typically moves a centre by 0.1 eV, or by 0.3 for an early metal's d and 0.7 for a metal's p."}, "notes": ["Our DFT code projects the states on free atoms' orbitals, made orthogonal by Löwdin's method, and our own script averages over energy, so counts and shares are approximate.", "A shell's centre is the mean energy of the middle 80% of its filled states, over all its element's atoms, and its marks are the means around their 10% and 90% points. Its count includes its share of the bonds, so a formally empty shell has one too.", "Energies are from the Fermi level, and states are counted down to −12 eV, or −17 for Sc 3d, Sn 5s, Sn 5p, Ge 4s and Ge 4p. A shell may have gaps between its marks, so its centre is a mean and needn't be a level. Weight in a distant band can pull a mark far out, and the centre too.", "Densities of states are of both spins, and are converged to about 5%, except beside narrow peaks and in dips. Those at the Fermi level are averaged over about 0.1 eV, so beside a steep edge they take in its tail.", "The rest of the states lies in shells that aren't named, such as most elements' outer s, or in no orbital, as between the atoms. Most metals' empty p shells aren't projected on, so their neighbours' counts and shares take in part of that weight.", "The d shell of Sc is wide enough to take in part of the neighbours' states, so its weight in the filled states and at the Fermi level can be too high.", "These states are calculated without spin–orbit coupling, which would split Sn 5p.", "The remaining notes are on the crystal's structure and ground state.", "r²SCAN puts grey tin, the reference for Sn, about 0.1 eV per atom too far below white tin, the metal (against the real difference in Mehl et al., arXiv:2010.07168). So a metal's formation energy can be about 0.1 eV too high for each Sn atom, as our fit to measured intermetallics also finds, with a wide scatter. That changes its energy above the hull only where elemental Sn is a competing phase.", "r²SCAN can give a metal moments that are too large, or that the real one lacks, and can choose the wrong order.", "r²SCAN's large moments on Mn made several metals' volumes over 5% too large in our tests."], "caution": "The crystal's structure or ground state is in some doubt; see the notes after the results.", "values": {"filled_shells": {"Sc 3d": {"electrons_per_atom": 1.9, "centre_eV": -1.98, "lower_mark_eV": -6.3, "upper_mark_eV": -0.2}, "Mn 3d": {"electrons_per_atom": 5.8, "centre_eV": -2.71, "lower_mark_eV": -4.4, "upper_mark_eV": -0.7}, "Sn 5s": {"electrons_per_atom": 1.5, "centre_eV": -7.63, "lower_mark_eV": -10.5, "upper_mark_eV": -2.9}, "Sn 5p": {"electrons_per_atom": 2.9, "centre_eV": -3.5, "lower_mark_eV": -7.9, "upper_mark_eV": -0.9}, "Ge 4s": {"electrons_per_atom": 1.5, "centre_eV": -9.37, "lower_mark_eV": -11.0, "upper_mark_eV": -4.9}, "Ge 4p": {"electrons_per_atom": 3.3, "centre_eV": -3.64, "lower_mark_eV": -6.3, "upper_mark_eV": -1.1}}, "states_at_the_fermi_level_per_eV_per_atom": 0.55, "mean_states_per_eV_per_atom_in_ranges_from_the_fermi_level": {"−1.5 to 0 eV": 0.61, "−0.3 to 0 eV": 0.62, "0 to 0.3 eV": 0.42, "0 to 1.5 eV": 0.68}, "shares_at_the_fermi_level_percent": {"Mn 3d": 57, "Sc 3d": 15, "Sn 5p": 14, "Ge 4p": 5, "Sn 5s": 2, "Ge 4s": 1, "the rest": 7}, "states_at_the_fermi_level_per_eV_per_atom_of_its_element": {"Sc 3d": 1.07, "Mn 3d": 0.68, "Sn 5s": 0.037, "Sn 5p": 0.26, "Ge 4s": 0.026, "Ge 4p": 0.17}}, "structure": {"cell": {"a": 5.474, "c": 8.677}, "sites": [["Sc", "1a", 0, 0, 0], ["Mn", "6i", 0.5, 0, 0.2296], ["Sn", "2d", "1/3", "2/3", 0.5], ["Sn", "2e", 0, 0, 0.3315], ["Ge", "2c", "1/3", "2/3", 0]], "relaxed_in": "r²SCAN", "starting_structure": "a calculated one from the Materials Project"}, "ground_state": {"method": "r²SCAN", "program": "our DFT code", "energy_above_hull_meV_per_atom": 13, "magnetic_order": "antiferromagnetic"}, "notes_on_the_results": {"notes": ["Within 1.5 eV of the Fermi level the density of states, per eV and atom and averaged over about 0.1 eV, is highest (1.02) at the upper end of that range. Within 1.5 eV of the Fermi level it is lowest (0.39) at +0.15 eV.", "The remaining notes are on the crystal's structure and ground state.", "In its magnetic order, a distortion strains the crystal by up to 0.4% and shifts atoms by up to 0.05 Å, which is averaged out in the structure that is given."]}, "run_times": {"this_property": ["Our DFT code, r²SCAN single point with density of states (26 atoms, 112 k-points, 672-point k-mesh for the density of states, spin-polarised): 10 min on 16 vCPUs (AMD EPYC)."]}}